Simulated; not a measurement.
{"formula": "Cs2KCrBr6", "space_group": "Fm-3m", "property": "Bader charges", "method": {"name": "r²SCAN+U+rVV10 (U = 1 eV on Cr), with Bader's analysis of the density", "program": "our DFT code", "known_error": "In our tests on over 100 crystals, our DFT code's and VASP's mean charges of an element differed by 0.01 e in the median, and by about 0.3 e at most, in perchlorates, where our DFT code's match a calculation with all the electrons."}, "notes": ["A Bader charge is not an oxidation state: in a salt it's usually smaller, and in an alloy it also counts how the atoms share the space.", "Our own script averages the atoms' charges, and gives any maximum of the density on a bond between two like atoms of a non-metal or metalloid to those atoms.", "The remaining notes are on the crystal's structure and ground state.", "In our tests on five chlorides and bromides, the gap in r²SCAN with a U was up to 1.5 eV too narrow.", "r²SCAN+U+rVV10 can choose the wrong magnetic order, or give one to a crystal that really has none."], "structure": {"cell": {"a": 11.133}, "sites": [["Cs", "8c", 0.25, 0.25, 0.25], ["K", "4a", 0, 0, 0], ["Cr", "4b", 0.5, 0.5, 0.5], ["Br", "24e", 0.2744, 0, 0]], "relaxed_in": "r²SCAN+U+rVV10 (U = 1 eV on Cr)", "starting_structure": "a calculated one from the Alexandria database"}, "values": {"mean_charges_e": {"Cs": 0.87, "K": 0.82, "Cr": 1.52, "Br": -0.68}, "mean_basin_volumes_Å3": {"Cs": 40.7, "K": 19.2, "Cr": 10.0, "Br": 39.0}}, "ground_state": {"method": "r²SCAN+U+rVV10", "program": "our DFT code", "energy_above_hull_meV_per_atom": 20, "magnetic_order": "antiferromagnetic"}, "notes_on_the_results": {"notes": ["The remaining notes are on the crystal's structure and ground state.", "The spins lie 7.9 Å or more apart and hardly couple, so they would be paramagnetic at all but the lowest temperatures."]}, "run_times": {"this_property": ["Our DFT code, r²SCAN+U+rVV10 single point with Bader charges (20 atoms, 64 k-points, spin-polarised): 22 s on 16 vCPUs (AMD EPYC)."]}}